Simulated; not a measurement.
{"formula": "Y4Te3Se2S2", "space_group": "C2/m", "property": "orbital make-up of the electronic states", "method": {"name": "r²SCAN+rVV10, with Löwdin's projections of the states", "program": "our DFT code", "known_error": "In our tests on 61 crystals, our DFT code and VASP agreed within 0.05 eV on a centre and 1 point on a share nine times in ten, but another choice of orbitals often changes a share by 10 to 60% of itself, and typically moves a centre by 0.1 eV, or by 0.3 for an early metal's d and 0.7 for a metal's p."}, "notes": ["Our DFT code projects the states on free atoms' orbitals, made orthogonal by Löwdin's method, and our own script averages over energy, so counts and shares are approximate.", "A shell's centre is the mean energy of the middle 80% of its filled states, over all its element's atoms, and its marks are the means around their 10% and 90% points. Its count includes its share of the bonds, so a formally empty shell has one too.", "Energies are from the valence-band top, and states are counted down to −17 eV. A shell may have gaps between its marks, so its centre is a mean and needn't be a level. Weight in a distant band can pull a mark far out, and the centre too.", "The shares of the highest filled and the lowest empty state are means over any states that are degenerate with them. Those within 0.3 eV can differ, since a flatter band nearby can outweigh that state.", "The rest of the states lies in shells that aren't named, such as most elements' outer s, or in no orbital, as between the atoms. Most metals' empty p shells aren't projected on, so their neighbours' counts and shares take in part of that weight.", "The d shell of Y is wide enough to take in part of the neighbours' states, so its weight in the filled states can be too high.", "These states are calculated without spin–orbit coupling, which would split Se 4p and Te 5p.", "The remaining notes are on the crystal's structure and ground state.", "The gap in r²SCAN+rVV10 is typically 20 to 30% too narrow, by our tests."], "structure": {"cell": {"a": 6.864, "b": 13.905, "c": 6.795, "beta": 104.4}, "sites": [["Y", "8j", 0.2355, 0.3406, 0.7526], ["Te", "2a", 0, 0, 0], ["Te", "4i", 0.3761, 0, 0.6346], ["Se", "4h", 0, 0.2037, 0.5], ["S", "4g", 0, 0.2817, 0]], "relaxed_in": "r²SCAN+rVV10", "starting_structure": "a calculated one, made by putting other elements into a structure from the Materials Project or the Crystallography Open Database and relaxing it with the learned potential PET-OMat"}, "values": {"filled_shells": {"Y 4d": {"electrons_per_atom": 1.8, "centre_eV": null, "lower_mark_eV": null, "upper_mark_eV": -0.7}, "Te 5s": {"electrons_per_atom": 1.8, "centre_eV": -10.27, "lower_mark_eV": -11.8, "upper_mark_eV": -8.0}, "Te 5p": {"electrons_per_atom": 4.4, "centre_eV": -1.87, "lower_mark_eV": -3.6, "upper_mark_eV": -0.3}, "Se 4p": {"electrons_per_atom": 4.7, "centre_eV": -1.95, "lower_mark_eV": -3.5, "upper_mark_eV": -0.6}, "S 3p": {"electrons_per_atom": 4.8, "centre_eV": -2.31, "lower_mark_eV": -3.6, "upper_mark_eV": -0.9}}, "shares_within_0.3_eV_of_the_valence_band_top_percent": {"Te 5p": 58, "Se 4p": 18, "Y 4d": 13, "S 3p": 8, "the rest": 2}, "shares_within_0.3_eV_of_the_conduction_band_bottom_percent": {"Te 5p": 73, "Y 4d": 19, "Te 5s": 1, "S 3p": 1, "the rest": 6}, "shares_of_the_highest_filled_state_percent": {"Te 5p": 78, "Y 4d": 8, "S 3p": 6, "Se 4p": 6, "Te 5s": 1, "the rest": 2}, "shares_of_the_lowest_empty_state_percent": {"Te 5p": 67, "Y 4d": 24, "Te 5s": 1, "Se 4p": 1, "the rest": 7}}, "ground_state": {"method": "r²SCAN+rVV10", "program": "our DFT code", "energy_above_hull_meV_per_atom": 13, "magnetic_order": "none"}, "notes_on_the_results": {"notes": ["Part of Y 4d lies far down, among the s bands, which pull its lower mark down to −10.5 eV, and can pull its centre too, which comes out at −2.96 eV, so neither is given as a value."]}, "run_times": {"this_property": ["Our DFT code, r²SCAN+rVV10 single point with density of states (11 atoms, 100 k-points, 900-point k-mesh for the density of states): 38 s on 16 vCPUs (AMD EPYC)."]}}